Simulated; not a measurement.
{"formula": "Rh8In", "space_group": "I4/mmm", "property": "magnetic ground state among collinear orders", "method": {"name": "r²SCAN", "program": "dft", "known_error": "On metals with no moment on V to Ni or in an f shell in our tests, it told rightly whether a magnet has a net moment or is an antiferromagnet in 4 of 7, gave moments to 7 of 18 that have no magnetic order, and made weak magnets' moments several times too large. Its competing phases and elements may have used any of our builds. Put on one zero, their energies agreed within 0.13 meV per atom in nine of ten, but about one magnetic run in fifty ended in another state."}, "notes": ["The moments are spins alone, and a site's is that within a sphere whose radius is about 0.4 of its atom's shortest bond.", "A label such as Rh1 counts that element's sites, in the structure's order."], "caution": "Some of these results are doubtful; see the notes after them.", "values": {"magnetic_order": "ferromagnetic", "kind_of_order_is_decided_in_this_method": true, "net_moment_μB_per_formula_unit": 3.5, "magnetisation_T": 0.31, "site_moments_μB": {"Rh1": 0.5, "Rh2": 0.4}, "spin_polarisation_at_fermi_level_percent": -5, "list_of_orders": [{"order": "parallel spins", "energy_meV_per_magnetic_atom": 0}, {"order": "no moments", "energy_meV_per_magnetic_atom": 3.8}]}, "structure": {"cell": {"a": 8.203, "c": 3.856}, "sites": [["Rh", "8h", 0.3273, 0.3273, 0], ["Rh", "8i", 0.3376, 0, 0], ["In", "2a", 0, 0, 0]], "relaxed_in": "r²SCAN", "starting_structure": "a calculated one from the Open Quantum Materials Database"}, "ground_state": {"method": "r²SCAN", "program": "dft", "energy_above_hull_meV_per_atom": 67}, "notes_on_the_results": {"notes": ["By their coarse meshes of k-points, the list's energies can be several meV off.", "The polarisation is averaged over about 0.1 eV, and is negative since it favours the minority spin.", "DFT often gives a metal weak moments that the real one lacks, so this one's may not be real.", "This is the lowest state found from 32 collinear starts. The list's distances and energies, per Rh, are from rougher runs with fewer k-points, on the structure relaxed from parallel spins. With the two compared states relaxed and with the full k-points, the best other state lies 4.6 meV per Rh higher.", "The ground state leaves out spin–orbit coupling, which is strong on Rh, and can change or remove the moments, and with them the order and any gap."]}}